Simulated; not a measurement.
{"formula": "Ta3W4", "space_group": "I4/mmm", "property": "Bader charges", "method": {"name": "r²SCAN, with Bader's analysis of the density", "program": "our DFT code", "known_error": "In our tests on over 100 crystals, our DFT code's and VASP's mean charges of an element differed by 0.01 e in the median, and by about 0.3 e at most, in perchlorates, where our DFT code's match a calculation with all the electrons."}, "notes": ["Sites are numbered by element in the order of the structure's list, and are given only where an element's atoms differ by 0.05 e or more.", "A Bader charge is not an oxidation state: in a salt it's usually smaller, and in an alloy it also counts how the atoms share the space.", "Our own script averages the atoms' charges, and gives any maximum of the density on a bond between two like atoms of a non-metal or metalloid to those atoms.", "Electrons between the atoms, as in an electride, count as an atom's unless the density has a maximum there.", "The values leave out spin–orbit coupling."], "values": {"mean_charges_e": {"Ta": 0.49, "W": -0.37}, "charges_of_unlike_sites_e": {"Ta1": 0.72, "Ta2": 0.38}, "mean_basin_volumes_Å3": {"Ta": 15.5, "W": 17.6}}, "structure": {"cell": {"a": 3.203, "c": 22.752}, "sites": [["Ta", "2a", 0, 0, 0], ["Ta", "4e", 0, 0, 0.2879], ["W", "4e", 0, 0, 0.1399], ["W", "4e", 0, 0, 0.4277]], "relaxed_in": "r²SCAN", "starting_structure": "a calculated one from the Alexandria database"}, "ground_state": {"method": "r²SCAN", "program": "our DFT code", "energy_above_hull_meV_per_atom": 17, "magnetic_order": "none"}, "run_times": {"this_property": ["Our DFT code, r²SCAN single point with Bader charges (7 atoms, 675 k-points): 39 s on 4 vCPUs (AMD EPYC)."]}}